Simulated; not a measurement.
{"formula": "La3AgSnS7", "space_group": "P6_3", "property": "Bader charges", "method": {"name": "r²SCAN, with Bader's analysis of the density", "program": "our DFT code", "known_error": "In our tests on over 100 crystals, our DFT code's and VASP's mean charges of an element differed by 0.01 e in the median, and by about 0.3 e at most, in perchlorates, where our DFT code's match a calculation with all the electrons."}, "notes": ["Sites are numbered by element in the order of the structure's list, and are given only where an element's atoms differ by 0.05 e or more.", "A Bader charge is not an oxidation state: in a salt it's usually smaller, and in an alloy it also counts how the atoms share the space.", "Our own script averages the atoms' charges, and gives any maximum of the density on a bond between two like atoms of a non-metal or metalloid to those atoms.", "The values leave out spin–orbit coupling.", "The remaining notes are on the crystal's structure and ground state.", "r²SCAN puts Cu's and Ag's filled d levels too high, so such a compound's gap is typically 0.6 to 1.1 eV too narrow, and can close."], "structure": {"cell": {"a": 10.486, "c": 6.049}, "sites": [["Ag", "2a", 0, 0, 0], ["La", "6c", 0.1311, 0.359, 0.0654], ["Sn", "2b", "1/3", "2/3", 0.6435], ["S", "2b", "1/3", "2/3", 0.2541], ["S", "6c", 0.0953, 0.5788, 0.8108], ["S", "6c", 0.1003, 0.2664, 0.5392]], "relaxed_in": "r²SCAN", "starting_structure": "a calculated one from the Materials Project"}, "values": {"mean_charges_e": {"Ag": 0.25, "La": 1.96, "Sn": 1.6, "S": -1.1}, "charges_of_unlike_sites_e": {"S1": -1.08, "S2": -1.06, "S3": -1.15}, "mean_basin_volumes_Å3": {"Ag": 18.4, "La": 21.0, "Sn": 16.6, "S": 27.2}}, "ground_state": {"method": "r²SCAN", "program": "our DFT code", "energy_above_hull_meV_per_atom": 0, "magnetic_order": "none"}, "run_times": {"this_property": ["Our DFT code, r²SCAN single point with Bader charges (24 atoms, 96 k-points): 21 s on 16 vCPUs (AMD EPYC)."]}}